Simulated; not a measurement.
{"formula": "Li2AgPbF8", "space_group": "Cmmm", "property": "magnetic ground state among collinear orders", "method": {"name": "r²SCAN", "program": "dft", "known_error": "On insulators without a U in our tests, it told rightly whether a magnet has a net moment or is an antiferromagnet in 124 of 135, missed measured ordered moments by 0.4 μB on average, and gave an order to 9 of 22 that really have none. Its competing phases and elements may have used any of our builds. Put on one zero, their energies agreed within 0.13 meV per atom in nine of ten, but about one magnetic run in fifty ended in another state."}, "notes": ["The moments are spins alone, and a site's is that within a sphere whose radius is about 0.4 of its atom's shortest bond.", "A label such as F1 counts that element's sites, in the structure's order.", "The values with spin–orbit coupling rest on a further run, with no atom moved and the spins started along c. All the others leave it out."], "caution": "Some of these results are doubtful; see the notes after them.", "structure": {"cell": {"a": 6.65, "b": 6.591, "c": 6.945}, "sites": [["Li", "4k", 0, 0, 0.2192], ["Ag", "2b", 0.5, 0, 0], ["Pb", "2c", 0.5, 0, 0.5], ["F", "4g", 0.1935, 0, 0], ["F", "4h", 0.1942, 0, 0.5], ["F", "8n", 0, 0.2908, 0.2715]], "relaxed_in": "r²SCAN", "starting_structure": "a calculated one from the Alexandria database"}, "values": {"magnetic_order": "antiferromagnetic", "kind_of_order_is_decided_in_this_method": true, "net_moment_μB_per_formula_unit": 0.0, "site_moments_μB": {"Ag": [0.55, -0.55], "F1": [0.12, -0.12]}, "with_spin_orbit": {"sizes_of_spin_moments_μB": {"Ag": 0.54}}, "without_it_on_the_same_k_points": {"sizes_of_spin_moments_μB": {"Ag": 0.55}}, "list_of_orders": [{"order": "the ground state's order (spins opposed in half of the Ag–Ag pairs at 4.68 Å and all at 6.95 Å)", "energy_meV_per_magnetic_atom": -12.5}, {"order": "spins opposed in half of the Ag–Ag pairs at 4.68 Å and none at 6.95 Å", "energy_meV_per_magnetic_atom": -12.2}, {"order": "spins opposed in none of the Ag–Ag pairs at 4.68 Å and all at 6.95 Å", "energy_meV_per_magnetic_atom": -0.3}, {"order": "spins opposed in all of the Ag–Ag pairs at 4.68 Å and all at 6.95 Å", "energy_meV_per_magnetic_atom": 0.0}, {"order": "parallel spins", "energy_meV_per_magnetic_atom": 0}]}, "ground_state": {"method": "r²SCAN", "program": "dft", "energy_above_hull_meV_per_atom": 57}, "notes_on_the_results": {"notes": ["By their coarse meshes of k-points, the list's energies can be several meV off.", "Spins are opposed in half of the Ag–Ag pairs at 4.68 Å and in all at 6.59 Å. The spins form alternating (111) layers, 3.9 Å apart.", "This is the lowest state found from seven collinear starts. The list's distances and energies, per Ag, are from rougher runs with fewer k-points, on the structure relaxed from parallel spins. With the full k-points, and relaxed only where that promised a gain, this state lies 12.4 meV per Ag below parallel spins. Relaxing this order promised next to no gain, so its structure is the one to which the parallel start relaxed. The list leaves out further states, from +0.3 up.", "Without a U, the gap in r²SCAN of a compound with moments on an open d shell can be several times too narrow."]}}